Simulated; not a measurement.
{"formula": "Cs2HfO3", "space_group": "Cmcm", "property": "band gap", "method": {"name": "HSE06, without phonons or spin–orbit coupling, but for the values that name the coupling", "program": "dft", "known_error": "In our tests on crystals other than halides to which it gave 4 to 6 eV, HSE06 missed 14 measured band gaps by 0.4 eV on average, nearly always too narrow, and 28 edges of absorption by as much, either way."}, "notes": ["The change that spin–orbit coupling makes to the gap is from HSE06 made self-consistent with it.", "Coordinates of k are in the reciprocal axes of the conventional cell."], "values": {"band_gap_eV": 5.43, "gap_type": "indirect, but nearly direct", "valence_top_at": "zone-boundary point k = (1, 0, 0)", "conduction_bottom_at": "Γ", "least_direct_gap_eV": 5.45, "least_direct_gap_at": "Γ", "band_gap_with_spin_orbit_eV": 5.41, "gap_type_with_spin_orbit": "indirect", "least_direct_gap_with_spin_orbit_eV": 5.45}, "structure": {"cell": {"a": 11.332, "b": 7.737, "c": 5.893}, "sites": [["Cs", "8g", 0.1628, 0.146, 0.25], ["Hf", "4c", 0, 0.5817, 0.25], ["O", "4c", 0, 0.8284, 0.25], ["O", "8e", 0.3831, 0, 0]], "relaxed_in": "r²SCAN", "starting_structure": "a calculated one from the Materials Project"}, "ground_state": {"method": "r²SCAN", "program": "dft", "energy_above_hull_meV_per_atom": 0, "band_gap_eV": 4.56, "band_gap_with_spin_orbit_eV": 4.53, "magnetic_order": "none"}, "run_times": {"this_property": ["HSE06 single point with band energies, 2 runs (12 atoms): 9 s (3×3×3 k-mesh, bands at 1 k-point) and 46 s (36 k-points, bands at 7 k-points) on 16 vCPUs.", "HSE06+SOC single point with band energies (12 atoms, 3×3×3 k-mesh, bands at 1 k-point): 99 s on 16 vCPUs (Intel Xeon).", "Together these used 41 vCPU-minutes."]}}